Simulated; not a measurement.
{"formula": "K2Cu3P4O12F4", "space_group": "P2_1/c", "property": "magnetic ground state among collinear orders", "method": {"name": "r²SCAN", "program": "dft", "known_error": "On insulators without a U in our tests, it told rightly whether a magnet has a net moment or is an antiferromagnet in 124 of 135, missed measured ordered moments by 0.4 μB on average, and gave an order to 9 of 22 that really have none. Its competing phases and elements may have used any of our builds. Put on one zero, their energies agreed within 0.13 meV per atom in nine of ten, but about one magnetic run in fifty ended in another state."}, "notes": ["The moments are spins alone, and a site's is that within a sphere whose radius is about 0.4 of its atom's shortest bond.", "A label such as Cu1 counts that element's sites, in the structure's order."], "caution": "Some of these results are doubtful; see the notes after them.", "values": {"magnetic_order": "ferrimagnetic", "kind_of_order_is_decided_in_this_method": false, "net_moment_μB_per_formula_unit": 1.0, "magnetisation_T": 0.036, "site_moments_μB": {"Cu1": -0.71, "Cu2": 0.72, "O1": -0.06, "O2": -0.04, "O3": 0.04, "O4": 0.04, "O5": 0.04, "O6": 0.06}, "list_of_orders": [{"order": "spins opposed in none of the Cu1–Cu2 pairs at 3.61 Å, all at 3.71 Å, half of the Cu2–Cu2 pairs at 4.75 Å and half of the Cu1–Cu2 pairs at 6.92 Å", "energy_meV_per_magnetic_atom": -3.0}, {"order": "the ground state's order (spins opposed in all of the Cu1–Cu2 pairs at 3.61 Å, all at 3.71 Å, none of the Cu2–Cu2 pairs at 4.75 Å and all of the Cu1–Cu2 pairs at 6.92 Å)", "energy_meV_per_magnetic_atom": -2.9}, {"order": "spins opposed in all of the Cu1–Cu2 pairs at 3.61 Å, all at 3.71 Å, none of the Cu2–Cu2 pairs at 4.75 Å and none of the Cu1–Cu2 pairs at 6.92 Å", "energy_meV_per_magnetic_atom": -2.9}, {"order": "parallel spins", "energy_meV_per_magnetic_atom": 0}]}, "structure": {"cell": {"a": 11.32, "b": 5.126, "c": 13.813, "beta": 127.09}, "sites": [["K", "4e", 0.3087, 0.0245, 0.971], ["Cu", "2a", 0, 0, 0], ["Cu", "4e", 0.2841, 0.5131, 0.1753], ["P", "4e", 0.0246, 0.504, 0.889], ["P", "4e", 0.4316, 0.013, 0.3143], ["O", "4e", 0.0707, 0.7162, 0.4312], ["O", "4e", 0.1013, 0.1881, 0.4963], ["O", "4e", 0.1382, 0.5489, 0.2049], ["O", "4e", 0.3192, 0.5963, 0.6885], ["O", "4e", 0.408, 0.204, 0.8288], ["O", "4e", 0.4073, 0.0563, 0.6267], ["F", "4e", 0.097, 0.0563, 0.3242], ["F", "4e", 0.405, 0.6424, 0.8993]], "relaxed_in": "r²SCAN", "starting_structure": "a measured one from the Crystallography Open Database"}, "ground_state": {"method": "r²SCAN", "program": "dft", "energy_above_hull_meV_per_atom": 0}, "notes_on_the_results": {"notes": ["By their coarse meshes of k-points, the list's energies can be several meV off.", "The magnetic order is undecided, since the lowest states are too close to rank with confidence. One of them has opposed spins and no net moment, and the values are for another. Spins are opposed in all of the Cu1–Cu2 pairs at 3.61 Å and in all at 3.71 Å.", "No state is clearly lower than this one, of those found from 21 collinear starts. The list's distances and energies, per Cu, are from rougher runs with fewer k-points, on the structure relaxed from parallel spins. With the full k-points, and relaxed only where that promised a gain, this state lies 2.9 meV per Cu below parallel spins. Relaxing this order promised next to no gain, so its structure is the one to which the parallel start relaxed. The gap depends on the order: in r²SCAN and on the same k-points, another state, with opposed spins and no net moment, has a gap that is 0.23 eV wider. The list leaves out further states, from −2.4 up.", "Without a U, the gap in r²SCAN of a compound with moments on an open d shell can be several times too narrow."]}}